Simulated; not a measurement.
{"formula": "Ti6Pt7Ga16", "space_group": "Fm-3m", "property": "Bader charges", "method": {"name": "r²SCAN, with Bader's analysis of the density", "program": "our DFT code", "known_error": "In our tests on over 100 crystals, our DFT code's and VASP's mean charges of an element differed by 0.01 e in the median, and by about 0.3 e at most, in perchlorates, where our DFT code's match a calculation with all the electrons."}, "notes": ["Sites are numbered by element in the order of the structure's list, and are given only where an element's atoms differ by 0.05 e or more.", "A Bader charge is not an oxidation state: in a salt it's usually smaller, and in an alloy it also counts how the atoms share the space.", "Our own script averages the atoms' charges, and gives any maximum of the density on a bond between two like atoms of a non-metal or metalloid to those atoms.", "Electrons between the atoms, as in an electride, count as an atom's unless the density has a maximum there.", "The values leave out spin–orbit coupling."], "caution": "The crystal's structure or ground state is in some doubt; see the notes after the results.", "structure": {"cell": {"a": 12.237}, "sites": [["Ti", "24e", 0.3245, 0, 0], ["Pt", "4a", 0, 0, 0], ["Pt", "24d", 0, 0.25, 0.25], ["Ga", "32f", 0.1217, 0.1217, 0.1217], ["Ga", "32f", 0.3462, 0.3462, 0.3462]], "relaxed_in": "r²SCAN", "starting_structure": "a calculated one from the Materials Project"}, "values": {"mean_charges_e": {"Ti": 1.19, "Pt": -1.57, "Ga": 0.24}, "charges_of_unlike_sites_e": {"Pt1": -1.44, "Pt2": -1.6, "Ga1": 0.51, "Ga2": -0.03}, "mean_basin_volumes_Å3": {"Ti": 12.3, "Pt": 22.4, "Ga": 14.2}}, "ground_state": {"method": "r²SCAN", "program": "our DFT code", "energy_above_hull_meV_per_atom": 94, "magnetic_order": "none"}, "notes_on_the_results": {"notes": ["The remaining notes are on the crystal's structure and ground state.", "Started from a learned potential's guess instead, DFT relaxes the crystal into another form, with space group Fm-3m and 15.75 Å³ per atom, which is 5 meV per atom lower, and which the energy above the hull doesn't count."]}, "run_times": {"this_property": ["Our DFT code, r²SCAN single point with Bader charges (29 atoms, 6×6×6 k-mesh): 36 s on 16 vCPUs (AMD EPYC)."]}}